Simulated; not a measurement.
{"formula": "V2OF5", "space_group": "P1", "property": "band gap", "method": {"name": "HSE06, without phonons or spin–orbit coupling", "program": "dft", "known_error": "In our tests on seven magnetic oxides of Ti or V, HSE06's gap was 0.9 to 2.2 eV wider than the measured one."}, "notes": ["The least direct gap is taken within one spin.", "HSE06's band edges were sought on its k-mesh, at points where the ground state's bands lie at or near their edges, and where its own levels pointed to a narrower gap. So a place that symmetry doesn't fix is usually taken from those bands, and is only rough.", "Excitations within a partly filled d shell can absorb light far below this gap.", "Coordinates of k are in the reciprocal axes of the conventional cell.", "The remaining notes are on the crystal's structure and ground state.", "r²SCAN+U can choose the wrong magnetic order, or give one to a crystal that really has none."], "structure": {"cell": {"a": 5.074, "b": 5.117, "c": 5.288, "alpha": 90.78, "beta": 118.18, "gamma": 119.25}, "sites": [["V", "1a", 0, 0, 0], ["V", "1a", 0.0074, 0.4849, 0.4764], ["O", "1a", 0.0715, 0.3343, 0.2515], ["F", "1a", 0.1135, 0.2533, 0.7576], ["F", "1a", 0.4945, 0.1392, 0.2604], ["F", "1a", 0.4975, 0.8523, 0.7411], ["F", "1a", 0.8842, 0.7421, 0.2429], ["F", "1a", 0.9048, 0.6435, 0.7401]], "relaxed_in": "r²SCAN+U (U = 1 eV on V)", "starting_structure": "a calculated one from the Materials Project"}, "values": {"band_gap_eV": 2.75, "gap_type": "indirect", "valence_top_at": "near k = (−0.38, 0.33, 0.42)", "conduction_bottom_at": "Γ", "least_direct_gap_eV": 2.93, "least_direct_gap_at": "zone-boundary point k = (0.5, 0, 0)", "sizes_of_the_largest_moments_within_atomic_spheres_μB": {"V": 1.49, "O": 0.16}}, "ground_state": {"method": "r²SCAN+U", "program": "dft", "energy_above_hull_meV_per_atom": 2, "band_gap_eV": 1.34, "magnetic_order": "ferromagnetic"}, "notes_on_the_results": {"notes": ["Both edges belong to the majority spin."]}, "run_times": {"this_property": ["HSE06 single point with band energies (8 atoms, 4×4×4 k-mesh, bands at 3 k-points, spin-polarised): 22 s on 16 vCPUs (AMD EPYC 9R45)."]}}